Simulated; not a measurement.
{"formula": "CsCdGaF6", "space_group": "Imma", "property": "band gap", "method": {"name": "HSE06, without phonons or spin–orbit coupling, but for the values that name the coupling", "program": "dft"}, "structure": {"cell": {"a": 7.57, "b": 7.656, "c": 10.406}, "sites": [["Cs", "4e", 0, 0.25, 0.606], ["Cd", "4a", 0, 0, 0], ["Ga", "4c", 0.25, 0.25, 0.25], ["F", "4e", 0, 0.25, 0.2719], ["F", "4e", 0, 0.25, 0.9005], ["F", "16j", 0.2336, 0.0769, 0.1231]], "relaxed_in": "r²SCAN", "starting_structure": "a calculated one from the Alexandria database"}, "values": {"band_gap_eV": 6.2, "gap_type": "direct", "valence_top_at": "Γ", "conduction_bottom_at": "Γ", "least_direct_gap_eV": 6.2, "band_gap_with_spin_orbit_eV": 6.19}, "ground_state": {"method": "r²SCAN", "program": "dft", "energy_above_hull_meV_per_atom": 0, "band_gap_eV": 4.85, "magnetic_order": "none"}, "notes_on_the_results": {"notes": ["The gap with spin–orbit coupling is HSE06's, less the 0.01 eV that the coupling takes from the gap in r²SCAN on this structure."], "on_the_method": {"known_error": "In our tests on 19 halides to which it gave over 6 eV, HSE06 was 2 eV narrower than the measured gap on average."}}, "run_times": {"this_property": ["HSE06 single point with band energies (18 atoms, 16 k-points, bands at 3 k-points): 14 s on 16 vCPUs (AMD EPYC).", "r²SCAN+SOC single point with band energies (18 atoms, 3×3×3 k-mesh, with a search for the band edges over many further k-points): 11 s on 16 vCPUs (Intel Xeon).", "Together these used 6.7 vCPU-minutes.", "Of these, the runs added for a study of the band edges with spin–orbit coupling (methods run: r²SCAN+SOC) used 2.9 vCPU-minutes.", "A calculation may also rest on runs that weren't added for it."]}}